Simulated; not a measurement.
{"formula": "Sr2MgPt2", "space_group": "Immm", "property": "electric field gradients and quadrupole couplings", "method": {"name": "r²SCAN", "program": "dft", "known_error": "These runs use's own PAW data, which differ from the ground state's."}, "notes": ["The gradients are for atoms at rest. Vzz is the tensor's principal value of largest size. A coupling is the size of eQVzz/h, for the isotope's tabulated quadrupole moment Q (Stone, IAEA, INDC(NDS)-0833, 2021).", "Spin–orbit coupling is left out, which can move the gradients at and beside Pt. In our tests it moved some heavy elements' by next to nothing, and Bi's in Bi₂Se₃ by over half.", "We haven't compared a gradient at Pt with measurement, so the known error doesn't cover it."], "caution": "Some of these results are doubtful; see the notes after them.", "values": {"sites": {"Sr": {"Vzz_1e21_V_per_m2": -5.67, "asymmetry": 0.92, "isotope": "87Sr", "quadrupole_coupling_size_MHz": 41.8, "highest_NQR_line_MHz": 6.46}, "Mg": {"Vzz_1e21_V_per_m2": 2.82, "asymmetry": 0.82, "isotope": "25Mg", "quadrupole_coupling_size_MHz": 13.6, "highest_NQR_line_MHz": 3.7}, "Pt": {"Vzz_1e21_V_per_m2": -28.7, "asymmetry": 0.36, "Vzz_axis": "along b (towards a neighbouring Pt)"}}}, "structure": {"cell": {"a": 4.398, "b": 5.962, "c": 9.411}, "sites": [["Sr", "4i", 0, 0, 0.3019], ["Mg", "2b", 0, 0.5, 0.5], ["Pt", "4g", 0, 0.2642, 0]], "relaxed_in": "r²SCAN", "starting_structure": "a calculated one, made by putting other elements into a structure from the Materials Project or the Crystallography Open Database and relaxing it with the learned potential PET-OMat"}, "ground_state": {"method": "r²SCAN", "program": "dft", "energy_above_hull_meV_per_atom": 10, "magnetic_order": "none"}, "notes_on_the_results": {"notes": ["By Löwdin's projections in the DFT code, Pt's d orbitals hold 9.24 electrons, and dxy + dx²−y² − (dxz + dyz)/2 − dz² is +0.09, with z along the axis of Vzz. These counts move charge from anions to cations, so they compare only between sites with like neighbours, and to about 0.03 electron. A positive imbalance makes Vzz more positive, but uneven p orbitals, which aren't counted, often outweigh it.", "The gradient at Pt is what is left of large parts that cancel.", "At Sr and Mg, a coarser mesh of k-points may change the gradient by up to a quarter, or by 0.04 × 10²¹ V/m² where it is small.", "Where the asymmetry is near 1, Vzz's sign and axis say little."]}, "run_times": {"this_property": ["r²SCAN single point with electric field gradients (5 atoms, 3,645 k-points): 1.9 min on 4 vCPUs (Intel Xeon).", "r²SCAN single point with electric field gradients on a coarser k-mesh as a check (5 atoms, 1,944 k-points): 42 s on 4 vCPUs (Intel Xeon).", "r²SCAN single point (5 atoms, 800 k-points): 18 s on 4 vCPUs (AMD EPYC).", "Together these used 12 vCPU-minutes."]}}